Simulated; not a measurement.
{"title": "NH₃ replacing Br on (*Si)₃SiBr, on Si(111), with one Br on each top Si atom", "sort": "exchange of an end group", "process": "chemical etching, by neutral molecules or atoms in a vacuum, with no ions, light or solvent", "equation": "(*Si)₃SiBr + NH₃(g) → (*Si)₃Si(NH₂) + HBr(g)", "notation": "A star marks an atom that is bound to the rest of the solid, a dot a dangling bond, and (g) one molecule or atom in the gas.", "surface": "Si(111), with one Br on each top Si atom. It was made from the H-ended face, with Br in place of each H.", "molecules": ["NH₃, ammonia"], "series": [{"series": "A molecule breaks one of a surface atom's bonds (the proton's relay: none; the surface: Si(111), with one Br on each top Si atom; the site: 1; the bond: to Br; the atom's end groups: Br; the atom's bonds to the solid: 3)", "what_changes": "the etchant", "here": "NH₃"}, {"series": "A molecule breaks one of a surface atom's bonds (the etchant: NH₃; the proton's relay: none; the atom's end groups: Br; the atom's bonds to the solid: 3; the kind of bond: an end group's)", "what_changes": "the surface and its site", "here": "Si(111), with one Br on each top Si atom; site 1; (*Si)₃SiBr; bond to Br"}, {"series": "A molecule breaks one of a surface atom's bonds (the etchant: NH₃; the proton's relay: none; the surface: Si(111), with one X on each top Si atom; the site: 1; the bond: to X; the atom's end groups: X; the atom's bonds to the solid: 3)", "what_changes": "the halogen X", "here": "Br"}], "method": {"slab": "The slab was cut from the bulk crystal, with 3 bilayers and an H-capped back. The lowest bilayer and its H are held. For this record DFT relaxed all but the 27 held atoms of the slab's 72 (Si₅₄H₉Br₉), in a periodic cell of 11.53 by 11.53 Å at 120° (1.15 nm²) that is 27.5 Å high. The cell's sides and the held atoms' places were set beforehand, with our DFT code, another plane-wave PAW code.", "dft": "Plane-wave PAW DFT in VASP 6.6.1, with a cutoff of 500 eV, a 2×2 mesh of k-points shifted from Γ by 0.5 and 0.5 of a step, Gaussian smearing of 0.01 eV and a dipole correction. Each gas is one molecule in a box, at the same cutoff. The PAW datasets are VASP's Br_GW, H_GW, N_GW_new and Si, whose projectors are applied in real space on slabs. Structures were converged on r²SCAN+rVV10's own forces, to 0.03 eV/Å unless a doubt says otherwise, by our optimiser, in which a learned potential only chooses the next point. Each energy is then a single point from a fresh start, with its total moment held at a whole number. Where a closed shell on a slab had orbitals that polarise easily, or a narrow gap, a start with opposed moments was tried too, and a triplet if that won, if the gap was narrow or, in r²SCAN+rVV10, if one atom had filled and empty levels close together. A molecule with a small gap was tried at other total moments. Other methods began from r²SCAN+rVV10's moments, and on a slab kept an open shell's total. The lowest state is given, and that search can miss a lower one. The values in HSE06-D3(BJ), rev-vdW-DF2 and RPBE are such single points on r²SCAN+rVV10's structures, and not those methods' own minima or saddles. RPBE has no dispersion term, so can put a state that dispersion binds, as it does a large adsorbed molecule, far too high. Short launches in RPBE start each run, seed its spins, and print the charges of r²SCAN+rVV10's orbitals, which they then hold still. Their energies and forces, of which VASP can warn, aren't used. HSE06's exact exchange is on VASP's coarser grid (PRECFOCK = Fast), which by an estimate puts about 1% of such cases off by 0.02 to 0.05 eV, or over 10% of a small value.", "search": "Paths were searched with the potential PET-MAD (PET-MAD-S 1.6, learned from r²SCAN without spin), with D3(BJ) added. From 1 choice of reacting atoms it relaxed 99 poses with the bonds half made, tried to climb from 5 of them to saddles, and drove the bonds from 10 other starts, and found 15 paths, repeats included. 5 of the lowest paths were then tried in DFT. The record gives one that runs downhill from the gas if there is one, and otherwise the lowest, preferring those without side reactions. Each saddle has a negative curvature in DFT, and was followed down on both sides. A lower path, or another reaction altogether, may exist. Any barrier between the gas and the path's start wasn't searched for in DFT. Beside those counts, a second search from 25 new starts, with another learned potential, offered DFT two further paths. The lowest product was also sought by a second search, from new starts.", "clusters": "A value “on a cluster” is the slab's in HSE06-D3(BJ), plus the named method's less HSE06-D3(BJ)'s on H12BrNSi4, which is cut from each structure around the reacting atoms, with H on its 9 cut bonds. A gas is its own cluster. Those runs are PySCF's, all-electron and scalar-relativistic (X2C), with density fitting and no counterpoise correction. The functionals are in x2c-TZVPPall with added diffuse functions, and the VV10 and rVV10 terms are evaluated on densities that were converged without them. CCSD(T) is on restricted Hartree–Fock orbitals in x2c-TZVPPall, with a frozen core, and without the empty natural orbitals that MP2 and HSE06 hardly fill. MP2 adds those orbitals and the step to x2c-QZVPPall with diffuse functions, without extrapolating. Whatever the cluster leaves out, such as most of a molecule's binding by dispersion, stays the hybrid's. As a test of the cut, the change from r²SCAN+rVV10 to HSE06-D3(BJ) in the barrier differs by 0.06 eV between cluster and slab, or 4% of that value. In six steps of deposition, ωB97M-V's values on a cluster lay a mean 0.07 eV (6%) from its values on the whole slab in our DFT code, mostly binding more, and 0.19 eV (25%) for one adsorption.", "zero_point_terms": "They are harmonic, from the vibrations of 9 atoms at and around the reacting bonds, with all the others held. DFT's are from central differences of 0.03 Å, which soften the turning of an X–H, so that a free H₂'s or HF's reads up to about 200i cm⁻¹. "}, "known_errors": ["Where 17 saddles from the same search were set against experiments, mostly for small molecules on silicon and metals, r²SCAN+rVV10's energy from the gas was off by 0.38 eV on average (70% of their mean size), and too low in 16. Against seven measured activation energies of eliminations from silanes, halodisilanes and germanes in the gas, r²SCAN+rVV10 with zero-point terms was off by 0.18 eV on average (8%), and missed our mark on the changes between like reactions (0.28 eV off, or about 100% of their mean size). On those molecules ωB97M-V (7%) and CCSD(T) (5%) met our marks. The highest step of one atom's removal didn't predict the measured activation energies of eight whole etches of Si and SiO₂, and missed our mark. Three of those, all by halogens or their atoms, had a stage for which no path to a stable product was found, and the other five were off by 0.8 eV on average (about 80%). These checks, and any counts of repeated searches, are from calculations in our DFT code, another code. The quickest 26 of 28 steps that were searched afresh in both codes had the same sort of outcome, though in one a search found only a part of the path. Their r²SCAN+rVV10 barriers and other energies differed by a mean 0.018 eV (under 2%), and by at most 0.05 eV but for two reaction energies (0.13 and 0.28 eV), whose searches probably found different products. The other 2 weren't compared.", "In a random 44 steps with a whole barrier, a harder search from another seed moved that by a mean 0.04 eV (3%), and lowered no highest saddle by over 0.05 eV, but in two it found only a barrier 0.3 or 0.5 eV (5 or 48%) higher. Of eight with a partial or stray path, it lowered one by 1.05 eV (75% of those barriers' mean). Of 11 with no barrier, it gave a saddle in one. ", "Energies are electronic ones, extrapolated to no smearing, with no zero-point, thermal or entropy terms and no spin–orbit coupling. They hold for this slab and coverage, and the slab's size wasn't varied for this case."], "reacting_bonds": {"mechanism_searched": "The reacting Si atom gains NH₂, and the Br atom from which it parts gains H.", "site_and_mechanism": "directly", "bonds_to_form": ["Si46–N73", "Br64–H74"], "bonds_to_break": ["N73–H74", "Si46–Br64"]}, "outcome": "Two saddles were found on the path.", "values": [{"quantity": "barrier", "definition": "The energy of saddle 2 less that of the adsorbed complex. It's the path's largest rise from a minimum to a later saddle. The path itself starts 0.06 eV above the latter, and no barrier between those two was calculated.", "eV": {"r²SCAN+rVV10": 1.49, "CCSD(T) on a cluster": 1.55, "HSE06-D3(BJ)": 1.45, "rev-vdW-DF2": 1.4, "RPBE": 2.12, "ωB97M-V on a cluster": 1.47}, "agreement": "The slab's 3 methods with dispersion span 0.09 eV, or 6% of r²SCAN+rVV10's value.", "zero_point_term_to_add_eV": {"r²SCAN+rVV10": 0.12}}, {"quantity": "saddle's energy from the gas", "definition": "The energy of saddle 2 less that of the reactants apart. It's negative where the saddle lies below the gas's level.", "eV": {"r²SCAN+rVV10": 1.33, "CCSD(T) on a cluster": 1.41, "HSE06-D3(BJ)": 1.3, "rev-vdW-DF2": 1.25, "RPBE": 2.16, "ωB97M-V on a cluster": 1.32}, "agreement": "The slab's 3 methods with dispersion agree on the sign, and span 0.08 eV, or 6% of r²SCAN+rVV10's value. RPBE, without dispersion, has the same sign as r²SCAN+rVV10.", "zero_point_term_to_add_eV": {"r²SCAN+rVV10": 0.14}}, {"quantity": "reverse barrier", "definition": "The energy of saddle 2 less that of the path's end. It's the largest such rise on the way back from the path's end.", "eV": {"r²SCAN+rVV10": 1.26, "CCSD(T) on a cluster": 1.23, "HSE06-D3(BJ)": 1.13, "rev-vdW-DF2": 1.16, "RPBE": 1.85, "ωB97M-V on a cluster": 1.13}, "agreement": "The slab's 3 methods with dispersion span 0.13 eV, or 10% of r²SCAN+rVV10's value.", "zero_point_term_to_add_eV": {"r²SCAN+rVV10": 0.18}}, {"quantity": "largest rise", "definition": "Each method's own largest rise from one state to a later one, between the reactants and the products, among the states that it calculated. In r²SCAN+rVV10 it's from the adsorbed complex to saddle 2.", "eV": {"r²SCAN+rVV10": 1.49, "CCSD(T) on a cluster": 1.55, "HSE06-D3(BJ)": 1.45, "rev-vdW-DF2": 1.4, "RPBE": 2.16, "ωB97M-V on a cluster": 1.47}, "agreement": "The slab's 3 methods with dispersion span 0.09 eV, or 6% of r²SCAN+rVV10's value.", "zero_point_term_to_add_eV": {"r²SCAN+rVV10": 0.12}}, {"quantity": "adsorption energy", "definition": "The energy of the adsorbed complex less that of the reactants apart. It's negative where the gas binds, before it reacts. Only places near the reacting sites were searched.", "eV": {"r²SCAN+rVV10": -0.15, "CCSD(T) on a cluster": -0.15, "HSE06-D3(BJ)": -0.15, "rev-vdW-DF2": -0.15, "RPBE": 0.03, "ωB97M-V on a cluster": -0.15}, "agreement": "The slab's 3 methods with dispersion agree on the sign, and span 0.00 eV, or 0% of r²SCAN+rVV10's value.", "zero_point_term_to_add_eV": {"r²SCAN+rVV10": 0.03}}, {"quantity": "reaction energy", "definition": "The energy of the products apart less that of the reactants apart. It's negative where the step releases energy. The surface after was relaxed from this path's end, and may not be in its lowest form.", "eV": {"r²SCAN+rVV10": 0.38, "CCSD(T) on a cluster": 0.44, "HSE06-D3(BJ)": 0.5, "rev-vdW-DF2": 0.4, "RPBE": 0.28, "ωB97M-V on a cluster": 0.44}, "agreement": "The slab's 3 methods with dispersion agree on the sign, and span 0.12 eV, or 32% of r²SCAN+rVV10's value. RPBE, without dispersion, has the same sign as r²SCAN+rVV10.", "zero_point_term_to_add_eV": {"r²SCAN+rVV10": -0.1}}, {"quantity": "reaction energy before anything leaves", "definition": "The energy of the path's end less that of the reactants apart.", "eV": {"r²SCAN+rVV10": 0.07, "CCSD(T) on a cluster": 0.18, "HSE06-D3(BJ)": 0.16, "rev-vdW-DF2": 0.09, "RPBE": 0.31, "ωB97M-V on a cluster": 0.19}, "agreement": "The slab's 3 methods with dispersion agree on the sign, and span 0.09 eV. RPBE, without dispersion, has the same sign as r²SCAN+rVV10.", "zero_point_term_to_add_eV": {"r²SCAN+rVV10": -0.04}}, {"quantity": "desorption energy of what leaves", "definition": "The energy of the products apart less that of the path's end. It includes the surface's relaxation afterwards, and no barrier to it was searched for.", "eV": {"r²SCAN+rVV10": 0.31, "CCSD(T) on a cluster": 0.26, "HSE06-D3(BJ)": 0.33, "rev-vdW-DF2": 0.31, "RPBE": -0.03, "ωB97M-V on a cluster": 0.25}, "agreement": "The slab's 3 methods with dispersion agree on the sign, and span 0.02 eV, or 6% of r²SCAN+rVV10's value.", "zero_point_term_to_add_eV": {"r²SCAN+rVV10": -0.06}}], "rate_constants": {"about": "log₁₀ of rates in s⁻¹ over one saddle at one site, by harmonic transition-state theory. Each takes its method's energies, and r²SCAN+rVV10's quantum vibrations of the atoms that the zero-point terms cover, with those under 50 cm⁻¹ raised to that. The spread is that of the methods with dispersion. It isn't the whole error, since tunnelling, other paths, anharmonic motion and the other atoms' entropy are left out. None is given where a barrier is too low for the theory, or from a molecule that the method binds by under 3kT. They haven't been checked against measurements, and aren't rates of growth or etching.", "tables": [{"of": "From the gas over saddle 2. It's for a free site and an ideal gas at 1 Torr, and holds while adsorbed molecules mostly desorb again. None is given where they would mostly fill the site.", "rates": [{"celsius": 25, "log10_per_second": {"r²SCAN+rVV10": -23.1, "CCSD(T) on a cluster": -24.3, "HSE06-D3(BJ)": -22.5, "rev-vdW-DF2": -21.7, "RPBE": -37.1, "ωB97M-V on a cluster": -22.9}, "spread_in_decades": 2.6}, {"celsius": 250, "log10_per_second": {"r²SCAN+rVV10": -12.6, "CCSD(T) on a cluster": -13.4, "HSE06-D3(BJ)": -12.3, "rev-vdW-DF2": -11.9, "RPBE": -20.6, "ωB97M-V on a cluster": -12.6}, "spread_in_decades": 1.5}, {"celsius": 600, "log10_per_second": {"r²SCAN+rVV10": -7.0, "CCSD(T) on a cluster": -7.5, "HSE06-D3(BJ)": -6.8, "rev-vdW-DF2": -6.6, "RPBE": -11.8, "ωB97M-V on a cluster": -7.0}, "spread_in_decades": 0.9}]}, {"of": "From the adsorbed complex over saddle 2. The molecule can desorb instead, so this doesn't rank gases by how readily they react.", "rates": [{"celsius": 25, "log10_per_second": {"r²SCAN+rVV10": -16.8, "CCSD(T) on a cluster": -17.9, "HSE06-D3(BJ)": -16.1, "rev-vdW-DF2": -15.3, "RPBE": null, "ωB97M-V on a cluster": -16.4}, "spread_in_decades": 2.6}]}, {"of": "Backwards from the path's end over saddle 2. The molecule can desorb instead, so this doesn't rank gases by how readily they react.", "rates": [{"celsius": 25, "log10_per_second": {"r²SCAN+rVV10": -13.1, "CCSD(T) on a cluster": -12.5, "HSE06-D3(BJ)": -10.9, "rev-vdW-DF2": -11.3, "RPBE": null, "ωB97M-V on a cluster": -10.8}, "spread_in_decades": 2.3}, {"celsius": 250, "log10_per_second": {"r²SCAN+rVV10": -2.8, "CCSD(T) on a cluster": -2.4, "HSE06-D3(BJ)": -1.5, "rev-vdW-DF2": -1.8, "RPBE": null, "ωB97M-V on a cluster": -1.5}, "spread_in_decades": 1.3}, {"celsius": 600, "log10_per_second": {"r²SCAN+rVV10": 2.6, "CCSD(T) on a cluster": null, "HSE06-D3(BJ)": 3.3, "rev-vdW-DF2": 3.2, "RPBE": null, "ωB97M-V on a cluster": null}}]}]}, "notes": ["A separate search over sites and conformers found no product of this equation alone that lies more than 0.05 eV below this path's."], "states": {"about": "All of these are r²SCAN+rVV10's, unless a key names another method. An atom's number is its place in the cell, and a bonded neighbour is any atom within about 1.3 times the sum of the covalent radii, which at a saddle can be a mere contact. Energies count from the surface before the step, with any arriving gas far away. An imaginary wavenumber is from DFT's curvature along a direction that the optimiser's model gave, so its size is roughly a lower limit. Stiff vibrations are the harmonic ones above 1300 cm⁻¹, of the atoms around the reacting bonds alone. A slab's gap and edges are those of the whole thin slab at its k-points, surface states and underside included, so they aren't the material's own. Those points omit Γ, so they can overstate even the slab's gap, and serve only to compare states. Where a molecule has no bound empty level, its LUMO is a state of its box. The dipole is the whole cell's, and is positive where its positive end is on top. Bader's charges are left out where their basins were doubtful, and on a slab with covalent bonds between like atoms, where their signs can mislead. Hirshfeld's are on another scale, and are usually several times smaller. ", "in_order": [{"state": "the surface before the step", "is": "a minimum", "lengths_Å": {"Si46–Br64": 2.22}, "bonded_neighbours_Å": {"Si46": "Br64 2.22, Si37 2.35, Si45 2.35, Si43 2.35", "Br64": "Si46 2.22"}, "hirshfeld_charges_e": {"Si46": 0.07, "Br64": -0.06}, "gap_eV": {"r²SCAN+rVV10": 1.28, "HSE06-D3(BJ)": 1.71}, "band_edges_from_the_vacuum_eV": {"r²SCAN+rVV10": {"highest_filled": -5.68, "lowest_empty": -4.4}, "HSE06-D3(BJ)": {"highest_filled": -6.01, "lowest_empty": -4.29}}, "dipole_e_Å": -0.48}, {"state": "the arriving gas", "is": "a molecule of NH₃", "lengths_Å": {"N73–H74": 1.01}, "stiff_vibrations_per_cm": [1663, 1665, 3449, 3570, 3574], "bonded_neighbours_Å": {"N73": "H75 1.01, H74 1.01, H76 1.01", "H74": "N73 1.01"}, "hirshfeld_charges_e": {"N73": -0.3, "H74": 0.1}, "homo_lumo_gap_eV": {"r²SCAN+rVV10": 6.21, "HSE06-D3(BJ)": 6.75}}, {"state": "the adsorbed complex", "is": "a minimum off the path, the lowest that was found with the gas whole, which may lie at another site", "energy_eV": -0.15, "lengths_Å": {"N73–H74": 1.02, "N73–Br69": 3.26, "H75–Br67": 3.17}, "stiff_vibrations_per_cm": [1654, 1655, 3433, 3553, 3564], "bonded_neighbours_Å": {"Br67": "Si49 2.23", "Br69": "Si51 2.22", "N73": "H76 1.01, H74 1.02, H75 1.02", "H74": "N73 1.02", "H75": "N73 1.02"}, "hirshfeld_charges_e": {"Br67": -0.05, "Br69": -0.03, "N73": -0.3, "H74": 0.08, "H75": 0.08}, "gap_eV": {"r²SCAN+rVV10": 1.28, "HSE06-D3(BJ)": 1.71}, "dipole_e_Å": -0.43}, {"state": "the path's start", "is": "a minimum", "energy_eV": -0.09, "lengths_Å": {"Si46–N73": 5.81, "Br64–H74": 4.02, "N73–H74": 1.01, "Si46–Br64": 2.22}}, {"state": "saddle 1", "is": "a saddle", "energy_eV": 1.32, "lengths_Å": {"Si46–N73": 2.59, "Br64–H74": 2.56, "N73–H74": 1.01, "Si46–Br64": 2.26}, "angles_deg": {"H74–N73–Si46": 96, "Br64–Si46–N73": 69, "N73–H74–Br64": 91, "Si46–Br64–H74": 73}, "stiff_vibrations_per_cm": [1620, 1623, 3433, 3554, 3556], "bonded_neighbours_Å": {"Si46": "Br64 2.26, Si45 2.36, Si37 2.36, Si43 2.38", "Br64": "Si46 2.26", "N73": "H76 1.01, H75 1.01, H74 1.01", "H74": "N73 1.01"}, "hirshfeld_charges_e": {"Si46": 0.1, "Br64": -0.03, "N73": -0.25, "H74": 0.07}, "gap_eV": {"r²SCAN+rVV10": 1.3, "HSE06-D3(BJ)": 1.73}, "dipole_e_Å": -0.33}, {"state": "intermediate 1", "is": "a minimum", "energy_eV": 1.13, "lengths_Å": {"Si46–N73": 1.97, "Br64–H74": 2.62, "N73–H74": 1.02, "Si46–Br64": 2.36}}, {"state": "saddle 2", "is": "a saddle", "energy_eV": 1.33, "lengths_Å": {"Si46–N73": 1.87, "Br64–H74": 2.47, "N73–H74": 1.02, "Si46–Br64": 2.97}, "angles_deg": {"H74–N73–Si46": 109, "Br64–Si46–N73": 64, "N73–H74–Br64": 94, "Si46–Br64–H74": 52}, "stiff_vibrations_per_cm": [1382, 1498, 1562, 3305, 3398, 3400], "bonded_neighbours_Å": {"Si46": "N73 1.87, Si43 2.34, Si45 2.36, Si37 2.36", "Br64": "none", "N73": "H76 1.02, H75 1.02, H74 1.02, Si46 1.87", "H74": "N73 1.02"}, "hirshfeld_charges_e": {"Si46": 0.14, "Br64": -0.28, "N73": -0.16, "H74": 0.1}, "gap_eV": {"r²SCAN+rVV10": 1.28, "HSE06-D3(BJ)": 1.72}, "dipole_e_Å": -0.5}, {"state": "the path's end", "is": "a minimum", "energy_eV": 0.07, "lengths_Å": {"Si46–N73": 1.75, "Br64–H74": 1.46, "N73–H74": 1.88, "Si46–Br64": 4.9}, "stiff_vibrations_per_cm": [1551, 2142, 3412, 3487], "bonded_neighbours_Å": {"Si46": "N73 1.75, Si37 2.35, Si43 2.35, Si45 2.36", "Br64": "H74 1.46", "N73": "H75 1.02, H76 1.02, Si46 1.75", "H74": "Br64 1.46"}, "hirshfeld_charges_e": {"Si46": 0.14, "Br64": -0.15, "N73": -0.27, "H74": 0.04}, "gap_eV": {"r²SCAN+rVV10": 1.29, "HSE06-D3(BJ)": 1.72}, "dipole_e_Å": -0.72}, {"state": "the surface after the step", "is": "a minimum", "lengths_Å": {"Si46–N73": 1.71}, "stiff_vibrations_per_cm": [1552, 3499, 3593], "bonded_neighbours_Å": {"Si46": "N73 1.71, Si37 2.35, Si43 2.35, Si45 2.37", "N73": "H75 1.01, H76 1.01, Si46 1.71"}, "hirshfeld_charges_e": {"Si46": 0.14, "N73": -0.3}, "gap_eV": {"r²SCAN+rVV10": 1.27, "HSE06-D3(BJ)": 1.71}, "band_edges_from_the_vacuum_eV": {"r²SCAN+rVV10": {"highest_filled": -5.51, "lowest_empty": -4.24}, "HSE06-D3(BJ)": {"highest_filled": -5.84, "lowest_empty": -4.13}}, "dipole_e_Å": -0.39}, {"state": "the leaving gas", "is": "a molecule of HBr", "lengths_Å": {"Br64–H74": 1.42}, "stiff_vibrations_per_cm": [2651], "bonded_neighbours_Å": {"Br64": "H74 1.42", "H74": "Br64 1.42"}, "hirshfeld_charges_e": {"Br64": -0.08, "H74": 0.08}, "homo_lumo_gap_eV": {"r²SCAN+rVV10": 6.77, "HSE06-D3(BJ)": 7.3}}]}, "structures": {"about": "Positions in Å of the reacting groups and the atoms that hold them, with the vacuum along +z. The minima and saddles are r²SCAN+rVV10's. The slab is periodic in its plane, so two bonded atoms may be printed a cell apart.", "the path's start": "Si37 5.77 5.54 13.77; Si43 1.92 5.55 13.77; Si45 3.85 2.22 13.77; Si46 3.84 4.44 14.54; Br64 3.87 4.43 16.76; N73 5.89 3.20 19.83; H74 5.90 4.14 20.21; H75 5.08 2.73 20.24; H76 6.71 2.73 20.20", "saddle 1": "Si37 5.78 5.53 13.82; Si43 1.99 5.50 13.76; Si45 3.87 2.21 13.82; Si46 3.89 4.41 14.68; Br64 3.06 4.89 16.72; N73 5.45 3.51 16.54; H74 5.55 4.39 17.03; H75 4.74 2.98 17.03; H76 6.32 3.01 16.66", "saddle 2": "Si37 5.78 5.53 13.73; Si43 1.98 5.52 14.02; Si45 3.87 2.21 13.73; Si46 3.93 4.39 14.64; Br64 2.49 5.21 17.09; N73 4.75 3.91 16.25; H74 4.91 4.76 16.80; H75 4.11 3.35 16.80; H76 5.64 3.41 16.16", "the path's end": "Si37 5.75 5.55 13.78; Si43 1.94 5.55 13.78; Si45 3.84 2.25 13.73; Si46 3.85 4.44 14.60; Br64 3.85 5.71 19.33; N73 3.85 4.40 16.35; H74 3.84 5.48 17.89; H75 3.04 3.91 16.73; H76 4.68 3.95 16.72"}, "run_times": ["search for the step's paths with the learned potential PET-MAD and D3(BJ) (76 atoms): 935 s on 16 vCPUs (AMD EPYC).", "starts for a second search with the learned potential PET-MAD and D3(BJ) (76 atoms): 186 s on 8 vCPUs (AMD EPYC).", "searches for saddles and their ends with a learned potential, and not DFT (76 atoms): 133 s on one shared H100.", "single points on a second search's paths with the learned potential PET-MAD and D3(BJ) (76 atoms): 48 s on 4 vCPUs (Intel Xeon).", "search for the lowest product with the learned potential PET-MAD and D3(BJ) (76 atoms): 237 s on 16 vCPUs (AMD EPYC).", "first guesses at the step's saddles with the learned potential PET-MAD and D3(BJ) (76 atoms): 216 s on 16 vCPUs (AMD EPYC).", "relaxations with a learned potential, and not DFT (74 atoms): 24 s on one shared H100.", "checks of the proposed structures with the learned potential PET-MAD and D3(BJ) (76 atoms): 18 s on 8 vCPUs (AMD EPYC).", "single points of a molecule or a capped cluster in HSE06-D3(BJ), ωB97M-V, r²SCAN+rVV10, in a triple-zeta basis, in PySCF, 8 runs (2 to 18 atoms): 10 to 156 s each on 8 vCPUs (AMD EPYC, Intel Xeon).", "CCSD(T) of a molecule or a capped cluster in a triple-zeta basis, with MP2 in a quadruple-zeta one, in PySCF, 4 runs (2 to 16 atoms): 9 to 219 s each on 8 vCPUs (AMD EPYC).", "CCSD(T) of a molecule or a capped cluster in a triple-zeta basis, with MP2 in a quadruple-zeta one, in PySCF, 4 runs (18 atoms): 225 to 342 s each on 16 vCPUs (AMD EPYC, Intel Xeon)."]}